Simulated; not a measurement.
{"what": "Modifying a surface, as before an etch: 2 N replaced by 3 O, on a rearranged form of bare β-Si₃N₄(0001)", "coverage": "4 exchanges in the cell, which is 2.7 per nm², or 4/3 for each (1×1) cell of the unreconstructed face", "series": "The coverage changes, through 1, 2, 3, 4, 6 and 8 in the cell.", "method": "Plane-wave PAW DFT in our DFT code, with a smooth cutoff centred on 570 eV, a Γ-centred 2×2 mesh, a dipole correction, and Gaussian smearing of 0.02 eV, extrapolated to zero. Slabs and gases were relaxed in r²SCAN+rVV10. RPBE, rev-vdW-DF2 and HSE06 are single points on the r²SCAN+rVV10 structures and lattice, and of those only rev-vdW-DF2 has dispersion. The cell keeps the untreated lattice, so a modified layer can be strained. Energies have no zero-point, thermal or spin–orbit terms, and none is a barrier. Each slab's energy had a search for lower electronic states, spin-polarised ones included (a lighter one in HSE06). Each gas is the lowest of a few shapes, in each functional's own lowest spin, which needn't be the measured ground state.", "starting_surface": "H₁₈N₆₀Si₄₅, over 149.9 Å². The slab was cut from the bulk crystal, with five atomic planes. Its lowest layers are held at the bulk's places, and their cut bonds are capped with H. Its top was annealed with the learned potential PET-MAD-S 1.6, and r²SCAN+rVV10 then chose among several forms. This is the cleaved face, whose threefold Si and twofold N atoms have states in the gap. The crystal's own narrow channels run straight through the slab, to its held back. All that, and any count in its name, describes the surface as it was first made. A further search with nothing added, on learned potentials and then in DFT, found a rearranged form, which is the start here. Its energy against the first, in eV a cell, is -1.51 in r²SCAN+rVV10, -1.93 in RPBE and -1.71 in rev-vdW-DF2. Back bonds broken: 3 Si–N. New ones: 9 Si–N. Pairs of tetrahedra that share an edge, which may be unusually reactive: 9, against 0 at first. Atoms other than H, N, O, S and halogens that lie over 1.2 Å from the first places that they best match: 3 Si (up to 2.2 Å). A real surface needn't have this form.", "search": "Basin hopping with short anneals, on the learned potentials PET-MAD-XS and PET-MAD-S (1.6), which have no spin, tried 17,285 structures, with the added atoms on the surface, in its bonds and beneath it. From the lowest, 200 more were tried on another learned potential. The lowest from a search that began on the surface as it was first made was a start and a candidate too. The lowest structures at a neighbouring coverage (after a further search) were also tried here, first on a learned potential. The structure shown was missed by this coverage's own search, and found by a further search from a neighbouring coverage's lowest. The surface's own atoms could move, but none was added or lost beyond the exchange, which fixes only the net composition. A structure didn't count if a molecule had come off, if two like added atoms had bonded, if one lay among the held atoms, or if it stood over 6 Å above the starting top. DFT calculated 24 of them and relaxed 12, with PET-MAD-S choosing the optimiser's steps. The lowest in this cell needn't be the real surface's form, nor one that it can reach.", "known_errors": "This surface's values haven't been checked against measurements. On elemental metals, r²SCAN+rVV10 overbound 14 measured adatoms by a mean 12% of their bonds (0.41 eV), and RPBE erred by 5%. Against nine measured enthalpies of reactions among main-group gases, the bare electronic energies were off by a mean 2% (0.16 eV) in r²SCAN+rVV10, 8% in RPBE, 5% in rev-vdW-DF2 and 2% in HSE06. Against four of tungsten's fluorides, which also lack spin–orbit coupling, r²SCAN+rVV10 overbound by a mean 7% (0.9 eV). Removal energies haven't been checked against measurements, and aren't etch rates. They can jump by several eV between coverages, with how well the hole heals. Of about 1,600 whose remaining atoms another calculation also reached, a fifth were over 10% lower with the rest in its lowest known form. RPBE's removal energies can be far below the others'. In one test each on Si, TiN and HfO₂, relaxing the slabs in RPBE at its own volume raised them by 1, 5 and 19% (up to 0.65 eV), which closed under a fifth of that difference. A second search, twice as hard and from another seed, ended over 0.05 eV a cell above or below the first in 3 of 78 plain overlayers, and in 33 of 76 rebuilt layers. Those 33 differed by a median 3% of the mean reaction energy (0.04 eV), and four by over 10%. On the same structures and one k-point, VASP differed from our DFT code by a mean 0.7% in both 173 reaction energies (0.01 eV) and 100 removal energies (0.03 eV). Lower structures can still have been missed. A rebuilt layer's shift of levels depends on the structure that its search ended in, which all the methods share. In 76 such layers a second search moved it by a mean 22% (0.24 eV) in r²SCAN+rVV10, and by up to 2 eV, with a change of sign. It moved 78 plain overlayers' shifts by a mean 4%, and seven of those by 0.05 to 0.5 eV.", "lowest_structure_in_r²SCAN+rVV10": "Back bonds broken in the cell, besides those of the atoms that were exchanged: 5. Added atoms that lie beneath a neighbour: 1. Atoms other than H, N, O, S and halogens that lie over 1.2 Å from the starting places that they best match: 6 Si (up to 3.1 Å). New bonds among the surface's own atoms: 5 Si–N.", "reaction_energies_eV (negative is downhill)": [{"reaction": "2 N(surface) + 3 H₂O(g) → 3 O(surface) + 2 NH₃(g)", "mean_from_the_starting_surface": {"r²SCAN+rVV10": -5.92, "RPBE": -5.08, "rev-vdW-DF2": -5.37, "HSE06": -5.61}, "methods_on_its_sign": "they agree", "mean_from_3_to_4_in_the_cell": {"r²SCAN+rVV10": -5.72, "RPBE": -5.14, "rev-vdW-DF2": -5.34, "HSE06": -5.26}}, {"reaction": "2 N(surface) + 3/2 O₂(g) → 3 O(surface) + N₂(g)", "mean_from_the_starting_surface": {"r²SCAN+rVV10": -11.38, "RPBE": -10.56, "rev-vdW-DF2": -10.96, "HSE06": -11.24}, "methods_on_its_sign": "they agree"}], "the_modified_layer": {"about": "All in r²SCAN+rVV10, as means over each group. For the surface's own atoms, two numbers are the values before and after the modification. Bonds are judged by distance. A back bond joins two of the starting surface's atoms, other than H and terminal groups, and counts as broken once it's 25% longer or another atom has gone into it. ICOHP (more negative for a stronger covalent bond, and not a bond energy) and the bond order ICOBI come from our DFT code's own, still provisional projection, and compare only between bonds of the same elements. Bader's charges are left out where their basins are in doubt. Löwdin's depend on the projection, and show only trends.", "added_atoms": [{"atoms": "11 O, bonded to 2 Si", "height_over_those_Å": 0.59, "Bader_charge_e": -1.67, "Löwdin_charge_e": -0.8, "O–Si": {"length_Å": 1.639, "range_Å": [1.6, 1.69], "ICOHP_eV": -8.71, "ICOBI": 0.75}}, {"atoms": "1 O, bonded to 2 Si, with at least one of those over 0.6 Å above it", "height_over_those_Å": 0.35, "Bader_charge_e": -1.67, "Löwdin_charge_e": -0.78, "O–Si": {"length_Å": 1.641, "ICOHP_eV": -8.86, "ICOBI": 0.78}}], "lowest_and_highest_added_atom_over_the_starting_top_Å": [-2.21, 1.2], "mean_distance_to_the_nearest_like_added_atom_Å": {"O": 2.7}, "the_surface's_atoms": [{"atoms": "8 Si, bonded to 1 O of the added atoms", "rise_Å": 0.14, "Bader_charge_e": [3.16, 3.2], "change_of_Löwdin_charge_e": 0.09, "back_bonds_an_atom": {"before": 3.9, "kept": 2.6, "broken": 0.1, "lost_in_the_exchange": 1.1, "new": {"N": 0.1}}, "kept_back_bonds": {"to": "N", "length_Å": [1.74, 1.722], "ICOHP_eV": [-8.03, -8.44], "ICOBI": [0.801, 0.854]}}, {"atoms": "5 Si, bonded to 2 O of the added atoms", "rise_Å": 0.33, "Bader_charge_e": [3.13, 3.25], "change_of_Löwdin_charge_e": 0.19, "back_bonds_an_atom": {"before": 3.8, "kept": 1.6, "broken": 0.2, "lost_in_the_exchange": 2.0, "new": {"N": 0.2}}, "kept_back_bonds": {"to": "N", "length_Å": [1.759, 1.715], "ICOHP_eV": [-8.06, -8.43], "ICOBI": [0.853, 0.851]}}, {"atoms": "2 Si, bonded to 3 O of the added atoms", "rise_Å": 0.61, "Bader_charge_e": [3.11, 3.3], "change_of_Löwdin_charge_e": 0.29, "back_bonds_an_atom": {"before": 4.0, "kept": 0.5, "broken": 1.0, "lost_in_the_exchange": 2.5, "new": {"N": 0.5}}, "kept_back_bonds": {"to": "N", "length_Å": [1.747, 1.763], "ICOHP_eV": [-7.87, -7.05], "ICOBI": [0.784, 0.68]}}], "broken_back_bonds_in_the_cell": 5}, "levels_eV": {"about": "The edges are the highest filled and lowest empty levels on the mesh, from the vacuum over the top face. The whole slab's are often states of its untreated back, so the upper half's take only levels with a third or more of their weight above about the starting slab's middle, and can jump by 1 eV or more as a level crosses that share. They are a thin slab's, which may be surface states, and aren't the bulk's ionisation energy or electron affinity.", "edges": {"r²SCAN+rVV10": {"before": {"whole_slab": [-6.38, -3.11], "upper_half": [-6.38, -3.11]}, "after": {"whole_slab": [-6.65, -2.73], "upper_half": [-6.65, -2.73]}}, "HSE06": {"before": {"whole_slab": [-6.97, -2.82], "upper_half": [-6.97, -2.82]}, "after": {"whole_slab": [-7.28, -2.47], "upper_half": [-7.28, -2.47]}}}, "rise_of_the_vacuum_level_over_the_held_atoms'_potential": {"r²SCAN+rVV10": 0.22, "RPBE": 0.21, "rev-vdW-DF2": 0.21, "HSE06": 0.26}}, "other_structures": {"others_that_r²SCAN+rVV10_relaxed_to_within_0.01_to_0.2_eV_a_cell": 2, "some_with_other_sites_or_bonds (which needn't be the next lowest)": [{"r²SCAN+rVV10_energy_above_this_one_eV_a_cell": 1.09, "added_atoms": "11 O bonded to 2 Si; 1 O bonded to 2 Si, with at least one of those over 0.6 Å above it. Broken bonds of the surface's own: 3. New ones: 3."}, {"r²SCAN+rVV10_energy_above_this_one_eV_a_cell": 3.81, "added_atoms": "12 O bonded to 2 Si. Broken bonds of the surface's own: 0."}]}, "structure": {"about": "Relaxed in r²SCAN+rVV10, in Cartesian Å, and without its 39 deepest atoms.", "cell": [[13.158, 0.0, 0.0], [-6.579, 11.395, 0.0], [0.0, 0.0, 27.0]], "added": ["O 4.23 4.13 10.69", "O 10.48 0.46 10.19", "O 7.86 0.83 10.12", "O 6.76 3.18 10.07", "O 1.73 7.26 8.92", "O 5.95 5.41 8.91", "O -0.16 9.50 8.83", "O 8.93 2.79 8.80", "O -2.33 6.36 8.74", "O 0.09 5.30 7.45", "O 8.66 5.09 7.38", "O 4.17 5.00 7.28"], "others": ["N 2.16 9.60 10.31", "N 2.05 2.11 10.30", "Si 2.46 11.15 10.24", "Si 3.38 2.90 9.98", "Si 5.47 4.01 9.58", "N -4.59 8.24 9.38", "Si 7.53 2.09 9.14", "Si 1.33 1.25 9.06", "Si 1.38 8.91 9.03", "N 5.62 10.07 9.01", "Si 11.64 0.30 9.01", "N -0.35 1.60 8.97", "N -4.86 10.91 8.93", "Si 7.43 9.44 8.89", "N 4.55 2.73 8.78", "Si -3.23 7.75 8.68", "N 4.40 7.57 7.76", "N -2.13 11.38 7.74", "N -2.08 3.81 7.69", "N 6.77 1.61 7.64", "Si -1.16 9.92 7.60", "Si 5.18 9.14 7.58", "Si -1.15 2.32 7.58", "Si -1.54 5.45 7.57", "Si 5.02 1.63 7.56", "Si 5.32 6.12 7.56", "Si 2.66 7.48 7.56", "N 10.93 0.96 7.54", "Si -3.88 11.22 7.53", "N -2.34 8.66 7.51", "Si 9.38 3.62 7.50", "N 2.10 1.44 7.47", "N 2.14 9.11 7.46", "N 6.83 8.77 7.40", "N 2.12 3.84 6.15", "N 6.36 6.11 6.15", "Si 7.73 1.44 6.14", "Si 1.10 5.24 6.14", "N 8.81 7.52 6.14", "N 2.15 6.62 6.13", "N 4.62 9.99 6.13", "N -0.24 9.97 6.12", "N -0.22 2.39 6.12", "Si 8.08 5.95 6.12", "N 8.73 0.04 6.11", "Si 10.46 0.18 6.11", "Si 1.51 2.23 6.10", "N -4.36 10.34 6.09", "N 8.81 2.78 6.09", "Si 1.51 9.85 6.09", "N -1.96 6.22 6.08", "N 4.58 2.44 6.08", "Si 3.83 4.01 6.06", "Si 7.78 8.92 6.05", "Si -2.66 7.79 6.05", "Si 5.06 1.59 4.65", "Si 5.06 9.19 4.65", "Si -1.52 5.39 4.65", "Si -3.91 11.18 4.65", "Si 2.67 7.38 4.65", "Si 9.25 3.59 4.65", "Si -1.15 10.02 4.65", "Si 5.43 6.22 4.65", "Si -1.15 2.42 4.65", "N 4.39 0.00 4.65", "N 4.39 7.60 4.65", "N -2.19 3.80 4.65", "N 0.20 5.20 4.65", "N 6.78 1.41 4.65", "N 6.78 9.00 4.65", "N 1.97 1.37 4.65", "N 1.97 8.97 4.65", "N 8.55 5.17 4.65", "N 4.41 4.82 4.65", "N 10.98 1.02 4.65", "N -2.17 8.62 4.65"]}, "run_times": ["r²SCAN+rVV10 relaxation of the starting surface in our DFT code, with other functionals' single points, 2 runs (123 atoms): 472 to 1,099 s each on 16 vCPUs (AMD EPYC, Intel Xeon).", "r²SCAN+rVV10 relaxations of a gas in our DFT code, with other functionals' single points, 4 runs (2 to 4 atoms): 56 to 800 s each on 8 vCPUs (AMD EPYC).", "relaxations with the treatment undone, on the learned potential PET-MAD-S (1.6): 179 s on 16 vCPUs (AMD EPYC 9755).", "HSE06 single points in our DFT code, from r²SCAN+rVV10's states, 2 runs (123 to 127 atoms): 32 to 34 s each on one H100.", "basin hopping on the learned potentials PET-MAD-XS and PET-MAD-S (1.6), 6 runs (127 atoms): 2,787 to 6,460 s each on 16 vCPUs (AMD EPYC, Intel Xeon).", "random changes to structures, with no calculation: 9 s on 4 vCPUs (AMD EPYC).", "relaxations with a learned potential, and not DFT, 4 runs (127 atoms): 3 to 26 s each on one shared H100.", "r²SCAN+rVV10 relaxations of a coverage's candidates in our DFT code, with other functionals' single points, 2 runs (127 atoms): 953 to 1,845 s each on 16 vCPUs (AMD EPYC, AMD EPYC 9755)."]}